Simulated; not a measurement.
{"formula": "CdAl2Se4", "space_group": "I-4", "property": "Seebeck coefficient against doping and temperature", "of": {"carriers": "electrons"}, "method": {"name": "Boltzmann equation at a constant relaxation time, on r²SCAN's bands with spin–orbit coupling and without rVV10", "program": "The DFT code and BoltzTraP2 26.3.1", "known_error": "In our only tests with gaps over 1 eV in r²SCAN, on three oxides and TiCoSb, whose gaps reach 2.2 eV, it fell short of all 14 measured coefficients, typically by a third."}, "notes": ["BoltzTraP2 interpolated the bands from 263 k-points that symmetry leaves distinct, and misses further points near the edges by about 2 meV.", "Each mass is that of one parabolic band with as many electrons and the same conductivity or Seebeck coefficient.", "The values without an axis are for grains of all orientations side by side.", "While one sign of carrier conducts, the coefficient depends on how the relaxation time changes with energy, and not on its length. The second set of values has scattering in proportion to the density of states, which in doped crystals missed measurements by more, nearly always falling short, and sometimes had the wrong sign.", "Doping only moves the Fermi level in the static crystal's bands, which is crude at 10²¹ per cm³. Phonon drag and polarons are left out, and whether the crystal can be so doped or so heated isn't calculated.", "The remaining notes are on the crystal's structure and ground state.", "The gap in r²SCAN+rVV10 is typically 20 to 30% too narrow, by our tests."], "caution": "Some of these results are doubtful; see the notes after them.", "structure": {"cell": {"a": 5.774, "c": 10.72}, "sites": [["Cd", "2a", 0, 0, 0], ["Al", "2b", 0, 0, 0.5], ["Al", "2c", 0, 0.5, 0.25], ["Se", "8g", 0.2343, 0.228, 0.3623]], "relaxed_in": "r²SCAN+rVV10", "starting_structure": "a measured one from the Crystallography Open Database"}, "values": {"net_doping_per_cm3": [1e+18, 1e+19, 1e+20, 1e+21], "seebeck_coefficient_microvolt_per_K": {"300 K": [-302, -128, -34, null], "600 K": [-393, -204, -68, null], "900 K": [-450, -257, -102, null]}, "seebeck_coefficient_with_scattering_by_density_of_states_microvolt_per_K": {"300 K": [-252, -89, -14, null], "600 K": [-340, -155, -31, null], "900 K": [-391, -200, -49, null]}, "seebeck_coefficient_by_axis_microvolt_per_K": {"a": {"300 K": [-302, -128, -34, null], "600 K": [-393, -204, -68, null], "900 K": [-450, -257, -101, null]}, "c": {"300 K": [-302, -127, -34, null], "600 K": [-393, -204, -69, null], "900 K": [-450, -257, -104, null]}}, "conductivity_over_relaxation_time_1e18_per_ohm_m_s": {"300 K": [0.12, 1.2, 9.8, null], "600 K": [0.12, 1.1, 9.6, null], "900 K": [0.11, 1.1, 9.3, null]}, "conductivity_over_relaxation_time_by_axis_1e18_per_ohm_m_s": {"a": {"300 K": [0.14, 1.4, 11, null], "600 K": [0.14, 1.3, 11, null], "900 K": [0.13, 1.2, 11, null]}, "c": {"300 K": [0.085, 0.82, 6.6, null], "600 K": [0.079, 0.77, 6.5, null], "900 K": [0.074, 0.73, 6.3, null]}}, "fermi_level_above_the_conduction_band_bottom_eV": {"300 K": [-0.02, 0.06, 0.31, null], "600 K": [-0.1, 0.03, 0.3, null], "900 K": [-0.21, -0.02, 0.28, null]}, "conductivity_mass_in_electron_masses": {"300 K": [0.23, 0.23, 0.29, null], "600 K": [0.24, 0.25, 0.29, null], "900 K": [0.26, 0.26, 0.3, null]}, "seebeck_mass_in_electron_masses": {"300 K": [0.22, 0.23, 0.25, null], "600 K": [0.23, 0.23, 0.25, null], "900 K": [0.24, 0.24, 0.27, null]}, "highest_power_factor_over_relaxation_time_1e10_W_per_m_K2_s": {"300 K": 2.0, "600 K": 5.4, "900 K": 11}, "doping_at_that_power_factor_per_cm3": {"300 K": 9e+18, "600 K": 3e+19, "900 K": 3e+20}, "seebeck_coefficient_at_that_power_factor_microvolt_per_K": {"300 K": -135, "600 K": -134, "900 K": -73}, "with_a_coefficient_of_at_least_100_microvolt_per_K": {"highest_power_factor_over_relaxation_time_1e10_W_per_m_K2_s": {"900 K": 9.8}, "doping_at_that_power_factor_per_cm3": {"900 K": 6e+19}, "seebeck_coefficient_at_that_power_factor_microvolt_per_K": {"900 K": -128}}, "gap_of_these_bands_eV": 2.6}, "ground_state": {"method": "r²SCAN+rVV10", "program": "dft", "energy_above_hull_meV_per_atom": 0, "magnetic_order": "none"}, "notes_on_the_results": {"notes": ["The bands have a gap of 2.60 eV, against a gap of 2.72 eV without spin–orbit coupling.", "Within 0.3 eV of their bottom, the conduction bands have minima at Γ (one valley).", "A null Seebeck coefficient at one doping is where the Fermi level would lie over 0.5 eV beyond the gap, which wasn't calculated.", "The highest power factor is sought among the dopings of 10¹⁷ to 10²¹ per cm³ that give the coefficient the carriers' own sign, and leave the Fermi level within 0.5 eV of the gap. At 900 K it is still rising at one of those limits. At 900 K its coefficient is under 100 μV/K in size, so the carriers' own conduction of heat would leave a poor thermoelectric.", "The remaining notes are on the crystal's structure and ground state.", "Learned potentials relaxed some other structures of this formula and put them higher, and DFT didn't calculate them, so one may still be lower."]}, "run_times": {"this_property": ["r²SCAN single point, 2 runs (7 atoms): 7 s (4×4×4 k-mesh) and 17 s (245 k-points) on 4 vCPUs (AMD EPYC).", "r²SCAN single point with band energies, 2 runs (7 atoms, 4×4×4 k-mesh): 10 s (bands at 18 k-points) and 16 s (bands at 62 k-points) on 4 vCPUs (AMD EPYC).", "r²SCAN+SOC single point with band energies, 3 runs (7 atoms, 4×4×4 k-mesh): from 11 s (bands at 39 k-points) to 29 s (bands at 138 k-points) on 16 vCPUs (AMD EPYC), summing to 67 s.", "BoltzTraP2, band interpolation and Boltzmann transport (7 atoms, 16 bands, 263 irreducible k-points): 8 s on 4 vCPUs (AMD EPYC).", "BoltzTraP2, band interpolation and search for valleys (7 atoms, 16 bands, 263 irreducible k-points): 4 s on 4 vCPUs (AMD EPYC).", "Together these used 22 vCPU-minutes."]}}